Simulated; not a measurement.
{"formula": "Na3Ca2UO6", "space_group": "C2/m", "property": "effective masses", "method": {"name": "r²SCAN+U without spin–orbit coupling or phonons, as the bare bands' conductivity masses, averaged over each edge's carriers at 300 K", "program": "The DFT code and BoltzTraP2 26.3.1"}, "notes": ["A carrier's mass is the harmonic mean over directions.", "The distance to the next band is the least at one k-point, among the states within 0.1 eV of the edge.", "A density-of-states mass is that of one band with both spins which would hold as many carriers.", "The moments are held in their order, which a real crystal may have lost at 300 K. Another order, even of nearly the same energy, can halve or double a heavy mass.", "Values are capped at 50 mₑ. A heavier mass is only rough, and the interpolation's noise can make it far too light.", "These masses can depend strongly on the U, and with the same U two codes differed by a quarter in one of our tests. Real carriers in such a crystal may hop as small polarons, which are left out.", "In reality an actinide's 5f bands are much changed by spin–orbit coupling and by correlation, which are left out, so the figures for any edge that is made of them are only a rough guide.", "Coordinates of k are in the reciprocal axes of the conventional cell.", "The remaining notes are on the crystal's structure and ground state.", "The ground state's moments on uranium are the spins alone, without the orbital moments that spin–orbit coupling brings. The real moments on uranium, and their order, may be quite different, or they may vanish.", "In our tests on UO₂, CeO₂ and CeF₃, the gap in r²SCAN+U was about 1 to 3 eV too narrow (against the measured gaps in Chen and Kaltsoyannis, J. Phys. Chem. C 126, 11426, 2022; Lukens et al., Chemical Science, 2023; and Itoh et al., Journal of Luminescence, 2009).", "With spin–orbit coupling a gap in r²SCAN+U is usually too narrow, so it needn't be nearer the real one than the gap without.", "r²SCAN+U can choose the wrong magnetic order, or give one to a crystal that really has none."], "caution": "Some of these results are doubtful; see the notes after them.", "structure": {"cell": {"a": 5.91, "b": 10.232, "c": 5.827, "beta": 109.95}, "sites": [["Na", "2a", 0, 0, 0], ["Na", "4g", 0, 0.3308, 0], ["Ca", "4h", 0, 0.1667, 0.5], ["U", "2d", 0, 0.5, 0.5], ["O", "4i", 0.2638, 0, 0.7122], ["O", "8j", 0.2271, 0.3454, 0.7179]], "relaxed_in": "r²SCAN+U (U = 1 eV on uranium)", "starting_structure": "a calculated one from the Alexandria database"}, "values": {"electron_mass_mₑ": 10, "electron_masses_by_direction_mₑ": {"at 2° from the normal to the ab plane": 9.7, "at 2° from a": 11, "along b": 11}, "electron_density_of_states_mass_mₑ": 11, "effective_density_of_conduction_states_at_300_K_per_cm3": 9.2e+20, "conduction_bottom_at": "zone-boundary point k = (0, 1, 0)", "distance_to_the_next_conduction_band_of_its_spin_eV": 0.0, "distance_to_the_conduction_bottom_of_the_other_spin_eV": 0.09, "hole_mass_mₑ": "over 50", "hole_masses_by_direction_mₑ": {"along c": "over 50", "normal to the bc plane": "over 50", "along b": "over 50"}, "hole_density_of_states_mass_mₑ": 27, "effective_density_of_valence_states_at_300_K_per_cm3": 3.6e+21, "valence_top_at": "zone-boundary point k = (0, 1, 0)", "distance_to_the_next_valence_band_of_its_spin_eV": 1.48, "distance_to_the_valence_top_of_the_other_spin_eV": 1.4}, "ground_state": {"method": "r²SCAN+U", "program": "dft", "energy_above_hull_meV_per_atom": 0, "magnetic_order": "ferromagnetic", "kind_of_order_is_decided_in_this_method": false}, "notes_on_the_results": {"notes": ["Holes, whose edge lies at the zone-boundary point k = (0, 1, 0): 130 mₑ along c, 1800 normal to the bc plane and 2200 along b, with a harmonic mean of 340. Their density-of-states mass, that of one band with both spins which would hold as many carriers as all their valleys do, is 27.4 mₑ. At the edge's own wavevector, the next band of its spin lies 1.74 eV lower. Among the states within 0.1 eV of the edge, that vertical distance falls to about 1.48 eV. The other spin's edge lies about 1.40 eV lower.", "HSE06 puts the conduction bottom at zone-boundary point k = (0, 0, 0.5), so the electrons' masses may differ from these.", "The remaining notes are on the crystal's structure and ground state.", "The magnetic order is undecided, since the lowest states are too close to rank with confidence."], "on_the_method": {"known_error": "We have no test on magnets or on bands as narrow as its electrons' and holes', whose masses depend strongly on the functional and the U, and whose real carriers often hop as small polarons."}}, "run_times": {"this_property": ["r²SCAN+U single point with band energies, 5 runs (12 atoms, 294 k-points, spin-polarised): from 14 s (bands at 39 k-points) to 56 s (bands at 287 k-points) on 16 vCPUs, summing to 2.6 min.", "BoltzTraP2, band interpolation and Boltzmann transport (12 atoms, 11 bands, 392 irreducible k-points): 10 s on 4 vCPUs (AMD EPYC).", "Together these used 43 vCPU-minutes."]}}